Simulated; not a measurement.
{"formula": "NbFeAl2", "space_group": "P4/mmm", "property": "magnetocrystalline anisotropy and orbital moments", "method": {"name": "r²SCAN with spin–orbit coupling, in the projected form, by second variation, summed by tetrahedra", "program": "dft", "known_error": "On 20 ferromagnetic metals in our tests, given their measured structures and orders, it had the measured easy direction for 16 and the anisotropy constant within a factor of two for 10, but another order can reverse its sign. r²SCAN has no unique form for spins that can tilt. On 60 random magnets with small cells, in the DFT code but with smearing, older PAW data and coarser k-meshes, the spin–orbit part in its multicollinear form, which we trust less, differed from the projected form's by a median of 21%, and had the other sign for 6. In the projected form, second variation came within 10% of self-consistent runs for 56 of the 58 of those that had both."}, "notes": ["In the calculated order, spins are opposed in all of the Fe–Fe pairs at 2.89 Å and in none at 4.09 Å. The real crystal's pattern can be another.", "The anisotropy is for 0 K, and includes the dipolar energy. We haven't tested the orbital moments against measurements.", "The remaining notes are on the crystal's structure and ground state.", "r²SCAN puts the magnetic metals Cr, Fe and Co too low in energy beside many of their compounds, so one that has been made can seem unstable, most of all where that element is among its competing phases.", "r²SCAN can give a metal moments that are too large, or that the real one lacks, and can choose the wrong order."], "values": {"anisotropy_constant_MJ_per_m3": 0.16, "anisotropy_energy_meV_per_magnetic_atom": 0.055, "easy_axis": "c", "direction_is_clear_of_the_k_point_error": true, "orbital_moments_μB": {"spins along c": {"Nb": -0.004, "Fe": 0.039}, "spins along a": {"Nb": -0.002, "Fe": 0.038}}}, "structure": {"cell": {"a": 2.89, "c": 6.821}, "sites": [["Nb", "1a", 0, 0, 0], ["Fe", "1b", 0, 0, 0.5], ["Al", "2h", 0.5, 0.5, 0.2995]], "relaxed_in": "r²SCAN", "starting_structure": "a calculated one from the Alexandria database"}, "ground_state": {"method": "r²SCAN", "program": "dft", "energy_above_hull_meV_per_atom": 103, "magnetic_order": "antiferromagnetic"}, "notes_on_the_results": {"notes": ["Spin–orbit coupling is added to the collinear state by second variation. In r²SCAN the spin moments within atomic spheres are Nb ±0.35, Fe ±1.24 μB. The magnetic atoms are taken to be those of Fe.", "The easy axis is c. Spins at right angles to it, along a, cost 0.055 meV per magnetic atom more, so K = 0.155 MJ/m³, to within about 0.009 from the k-points and how they are summed.", "In meV per magnetic atom, the energy along a less that along c is made of +0.053 from spin–orbit coupling in second variation with smearing, −0.003 from removing the smearing and +0.005 from the dipolar fields between the atoms (without a sample's shape). Half the change in each element's spin–orbit energy is Nb +0.030, Fe +0.026, Al −0.001. That splits what two elements cause together equally between them, and would add up to the first part if second order were exact.", "Orbital moments are means over a site's atoms, projected on orthogonalised (Löwdin) atomic orbitals, in second variation, and positive where parallel to the atom's spin.", "The dipolar part is summed over the spin density of the run without spin–orbit coupling. It leaves out each atom's field on itself, taking an atom to be all the points that lie nearest to it.", "In its projected form, r²SCAN sees the spin density only along the direction that is being tested, so a tilt of the spins away from that direction has no exchange field.", "The finest k-mesh has 3,456 points. The directions' energies are summed on it by tetrahedra, which have no smearing but converge more slowly with the k-mesh. The density, the spin and orbital moments and the elements' shares have a Gaussian smearing of 0.1 eV. The PAW data and the cutoff, of 561 eV, are the defaults of the DFT code."]}, "run_times": {"this_property": ["r²SCAN single point (8 atoms, 432 k-points, spin-polarised): 12 s on 4 vCPUs (Intel Xeon).", "NumPy and SciPy, dipolar sum over the spin density: 3 s on 4 vCPUs (Intel Xeon).", "r²SCAN single point with force-theorem magnetic anisotropy, continued from the converged state (8 atoms, 432 k-points, 3,456-point k-mesh for the non-self-consistent bands, spin-polarised): 2.1 min on 4 vCPUs (Intel Xeon).", "Together these used 9.5 vCPU-minutes."]}}